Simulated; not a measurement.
{"formula": "La2AgAl2", "space_group": "C2/m", "property": "orbital make-up of the electronic states", "method": {"name": "r²SCAN, with Löwdin's projections of the states", "program": "our DFT code", "known_error": "In our tests on 61 crystals, our DFT code and VASP agreed within 0.05 eV on a centre and 1 point on a share nine times in ten, but another choice of orbitals often changes a share by 10 to 60% of itself, and typically moves a centre by 0.1 eV, or by 0.3 for an early metal's d and 0.7 for a metal's p."}, "notes": ["Our DFT code projects the states on free atoms' orbitals, made orthogonal by Löwdin's method, and our own script averages over energy, so counts and shares are approximate.", "A shell's centre is the mean energy of the middle 80% of its filled states, over all its element's atoms, and its marks are the means around their 10% and 90% points. Its count includes its share of the bonds, so a formally empty shell has one too.", "Energies are from the Fermi level, and states are counted down to −12 eV, or −17 for La 5d and Al 3p. A shell may have gaps between its marks, so its centre is a mean and needn't be a level. Weight in a distant band can pull a mark far out, and the centre too.", "Densities of states are of both spins, and are converged to about 5%, except beside narrow peaks and in dips. Those at the Fermi level are averaged over about 0.1 eV, so beside a steep edge they take in its tail.", "The rest of the states lies in shells that aren't named, such as most elements' outer s, or in no orbital, as between the atoms. Most metals' empty p shells aren't projected on, so their neighbours' counts and shares take in part of that weight.", "The d shell of La is wide enough to take in part of the neighbours' states, so its weight in the filled states and at the Fermi level can be too high.", "The f shell of La is empty in the free atom, so its count is mixed in from other states, and its weight in the filled states and at the Fermi level depends much on the projection."], "values": {"filled_shells": {"La 5d": {"electrons_per_atom": 2.2, "centre_eV": -1.61, "lower_mark_eV": -5.0, "upper_mark_eV": -0.2}, "La 4f": {"electrons_per_atom": 0.1, "centre_eV": -1.11, "lower_mark_eV": -4.3, "upper_mark_eV": -0.2}, "Ag 4d": {"electrons_per_atom": 9.7, "centre_eV": -5.18, "lower_mark_eV": -5.7, "upper_mark_eV": -4.5}, "Al 3p": {"electrons_per_atom": 2.3, "centre_eV": -1.65, "lower_mark_eV": -4.8, "upper_mark_eV": -0.3}}, "states_at_the_fermi_level_per_eV_per_atom": 0.74, "mean_states_per_eV_per_atom_in_ranges_from_the_fermi_level": {"−1.5 to 0 eV": 0.81, "−0.3 to 0 eV": 0.76, "0 to 0.3 eV": 0.78, "0 to 1.5 eV": 0.74}, "shares_at_the_fermi_level_percent": {"La 5d": 50, "Al 3p": 34, "La 4f": 5, "Ag 4d": 2, "the rest": 9}, "states_at_the_fermi_level_per_eV_per_atom_of_its_element": {"La 5d": 0.94, "La 4f": 0.094, "Ag 4d": 0.067, "Al 3p": 0.63}}, "structure": {"cell": {"a": 10.975, "b": 4.794, "c": 11.241, "beta": 117.67}, "sites": [["La", "4i", 0.081, 0, 0.3929], ["La", "4i", 0.3142, 0, 0.8254], ["Ag", "4i", 0.3742, 0, 0.1458], ["Al", "4i", 0.0825, 0, 0.9436], ["Al", "4i", 0.3776, 0, 0.3892]], "relaxed_in": "r²SCAN", "starting_structure": "a calculated one from the Alexandria database"}, "ground_state": {"method": "r²SCAN", "program": "our DFT code", "energy_above_hull_meV_per_atom": 47, "magnetic_order": "none"}, "notes_on_the_results": {"notes": ["Within 1.5 eV of the Fermi level the density of states, per eV and atom and averaged over about 0.1 eV, is highest (0.98) at −0.35 eV. It stays above half of that from −1.48 to +0.68 eV. Within 1.5 eV of the Fermi level it is lowest (0.43) at +0.75 eV."]}, "run_times": {"this_property": ["Our DFT code, r²SCAN single point with density of states (10 atoms, 8×8×8 k-mesh, 15×15×15 k-mesh for the density of states): 94 s on 16 vCPUs (AMD EPYC)."]}}